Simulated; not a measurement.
{"formula": "CaNiGe", "space_group": "P2_1/c", "property": "Bader charges", "method": {"name": "r²SCAN, with Bader's analysis of the density", "program": "our DFT code", "known_error": "In our tests on over 100 crystals, our DFT code's and VASP's mean charges of an element differed by 0.01 e in the median, and by about 0.3 e at most, in perchlorates, where our DFT code's match a calculation with all the electrons."}, "notes": ["A Bader charge is not an oxidation state: in a salt it's usually smaller, and in an alloy it also counts how the atoms share the space.", "Our own script averages the atoms' charges, and gives any maximum of the density on a bond between two like atoms of a non-metal or metalloid to those atoms.", "Electrons between the atoms, as in an electride, count as an atom's unless the density has a maximum there."], "structure": {"cell": {"a": 5.988, "b": 5.948, "c": 7.441, "beta": 119.5}, "sites": [["Ca", "4e", 0.2002, 0.1407, 0.3915], ["Ni", "4e", 0.387, 0.5954, 0.322], ["Ge", "4e", 0.2612, 0.6421, 0.5668]], "relaxed_in": "r²SCAN", "starting_structure": "a calculated one from the Alexandria database"}, "values": {"mean_charges_e": {"Ca": 1.38, "Ni": -0.62, "Ge": -0.76}, "mean_basin_volumes_Å3": {"Ca": 14.2, "Ni": 18.6, "Ge": 24.9}}, "ground_state": {"method": "r²SCAN", "program": "our DFT code", "energy_above_hull_meV_per_atom": 0, "magnetic_order": "none"}, "run_times": {"this_property": ["Our DFT code, r²SCAN single point with Bader charges (12 atoms, 392 k-points): 18 s on 16 vCPUs (AMD EPYC)."]}}